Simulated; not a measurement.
{"formula": "Ba2PtZrO6", "space_group": "Fm-3m", "property": "effective masses", "method": {"name": "r²SCAN without spin–orbit coupling or phonons, as the bare bands' conductivity masses, averaged over each edge's carriers at 300 K", "program": "The DFT code and BoltzTraP2 26.3.1", "known_error": "We have no test on the edges of a gap that may lie between d levels, whose masses depend strongly on the functional."}, "notes": ["The distance to the next band is the least at one k-point, among the states within 0.1 eV of the edge.", "Spin–orbit coupling on its heavy atoms can change the masses markedly.", "The remaining notes are on the crystal's structure and ground state.", "In our tests on compounds of Rh, Ir, Pd, Pt or Au with oxygen or a halogen, the gap in r²SCAN was typically 30 to 50% narrower than HSE06's, which may itself be too wide.", "With spin–orbit coupling a gap in r²SCAN is usually too narrow, so it needn't be nearer the real one than the gap without."], "values": {"electron_mass_mₑ": 0.45, "electron_density_of_states_mass_mₑ": 4.1, "effective_density_of_conduction_states_at_300_K_per_cm3": 2.1e+20, "conduction_bottom_at": "Γ", "distance_to_the_next_conduction_band_eV": 0.0, "hole_mass_mₑ": 2.5, "hole_density_of_states_mass_mₑ": 11, "effective_density_of_valence_states_at_300_K_per_cm3": 9.1e+20, "valence_top_at": "X", "distance_to_the_next_valence_band_eV": 0.0}, "structure": {"cell": {"a": 8.211}, "sites": [["Ba", "8c", 0.25, 0.25, 0.25], ["Pt", "4a", 0, 0, 0], ["Zr", "4b", 0.5, 0.5, 0.5], ["O", "24e", 0.2464, 0, 0]], "relaxed_in": "r²SCAN", "starting_structure": "a calculated one from the Alexandria database"}, "ground_state": {"method": "r²SCAN", "program": "dft", "energy_above_hull_meV_per_atom": 0, "magnetic_order": "none"}, "notes_on_the_results": {"notes": ["The conduction band comes within 0.02 eV of its bottom at X too.", "Two bands meet at the conduction bottom.", "Two bands meet at the valence top."]}, "run_times": {"this_property": ["r²SCAN single point with band energies, 3 runs (10 atoms, 4×4×4 k-mesh): from 7 s (bands at 1 k-point) to 20 s (bands at 116 k-points) on 4 vCPUs (AMD EPYC), summing to 36 s.", "r²SCAN single point with band energies, 4 runs (10 atoms, 4×4×4 k-mesh): from 7 s (bands at 246 k-points) to 14 s (bands at 320 k-points) on 16 vCPUs (AMD EPYC), summing to 43 s.", "BoltzTraP2, band interpolation and Boltzmann transport (10 atoms, 4 bands, 592 irreducible k-points): 17 s on 4 vCPUs (AMD EPYC).", "Together these used 15 vCPU-minutes."]}}